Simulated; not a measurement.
{"formula": "LuBiO4", "space_group": "P2_1/c", "property": "Seebeck coefficient against doping and temperature", "of": {"carriers": "electrons"}, "method": {"name": "Boltzmann equation at a constant relaxation time, on r²SCAN's bands with spin–orbit coupling", "program": "The DFT code and BoltzTraP2 26.3.1", "known_error": "In our only tests with gaps over 1 eV in r²SCAN, on three oxides and TiCoSb, whose gaps reach 2.2 eV, it fell short of all 14 measured coefficients, typically by a third."}, "notes": ["BoltzTraP2 interpolated the bands from 108 k-points that symmetry leaves distinct, and misses further points near the edges by about 2 meV.", "Each mass is that of one parabolic band with as many electrons and the same conductivity or Seebeck coefficient. Those are of the electrons alone, and count the undoped crystal's own among them.", "The values without an axis are for grains of all orientations side by side. In so low a symmetry the axes are the conductivity's principal ones, which are found anew at each doping and temperature.", "While one sign of carrier conducts, the coefficient depends on how the relaxation time changes with energy, and not on its length. The second set of values has scattering in proportion to the density of states, which in doped crystals missed measurements by more, nearly always falling short, and sometimes had the wrong sign.", "The highest power factor is sought among the dopings of 10¹⁷ to 10²¹ per cm³ that give the coefficient the carriers' own sign, and leave the Fermi level within 0.5 eV of the gap.", "Doping only moves the Fermi level in the static crystal's bands, which is crude at 10²¹ per cm³. Phonon drag and polarons are left out, and whether the crystal can be so doped or so heated isn't calculated.", "The remaining notes are on the crystal's structure and ground state.", "The gap in r²SCAN is typically 20 to 30% too narrow, by our tests."], "caution": "Some of these results are doubtful; see the notes after them.", "values": {"net_doping_per_cm3": [1e+18, 1e+19, 1e+20, 1e+21], "seebeck_coefficient_microvolt_per_K": {"300 K": [-360, -175, -54, null], "600 K": [-454, -262, -103, null], "900 K": [-506, -318, -145, null]}, "seebeck_coefficient_with_scattering_by_density_of_states_microvolt_per_K": {"300 K": [-304, -127, -21, null], "600 K": [-393, -202, -49, null], "900 K": [-441, -251, -78, null]}, "seebeck_coefficient_by_axis_microvolt_per_K": {"best conducting": {"300 K": [-362, -177, -57, null], "600 K": [-459, -267, -110, null], "900 K": [-512, -328, -158, null]}, "second": {"300 K": [-358, -173, -50, null], "600 K": [-450, -257, -96, null], "900 K": [-498, -308, -138, null]}, "third": {"300 K": [-359, -174, -53, null], "600 K": [-454, -261, -102, null], "900 K": [-506, -317, -135, null]}}, "conductivity_over_relaxation_time_1e18_per_ohm_m_s": {"300 K": [0.074, 0.72, 5.8, null], "600 K": [0.066, 0.65, 5.5, null], "900 K": [0.062, 0.57, 5.0, null]}, "conductivity_over_relaxation_time_by_axis_1e18_per_ohm_m_s": {"best conducting": {"300 K": [0.077, 0.75, 6.4, null], "600 K": [0.07, 0.69, 6.1, null], "900 K": [0.068, 0.63, 5.7, null]}, "second": {"300 K": [0.076, 0.74, 5.7, null], "600 K": [0.067, 0.65, 5.3, null], "900 K": [0.06, 0.56, 4.7, null]}, "third": {"300 K": [0.07, 0.67, 5.4, null], "600 K": [0.062, 0.6, 5.1, null], "900 K": [0.057, 0.53, 4.5, null]}}, "undoped_seebeck_coefficient_microvolt_per_K": {"900 K": -580}, "undoped_seebeck_coefficient_with_scattering_by_density_of_states_microvolt_per_K": {"900 K": -564}, "undoped_seebeck_coefficient_by_axis_microvolt_per_K": {"best conducting": {"900 K": -536}, "second": {"900 K": -606}, "third": {"900 K": -605}}, "undoped_conductivity_over_relaxation_time_1e18_per_ohm_m_s": {"900 K": 0.015}, "undoped_conductivity_over_relaxation_time_by_axis_1e18_per_ohm_m_s": {"best conducting": {"900 K": 0.017}, "second": {"900 K": 0.014}, "third": {"900 K": 0.014}}, "undoped_carriers_of_each_sign_per_cm3": {"900 K": 2.5e+17}, "fermi_level_above_the_conduction_band_bottom_eV": {"300 K": [-0.04, 0.03, 0.19, null], "600 K": [-0.14, -0.02, 0.17, null], "900 K": [-0.27, -0.09, 0.14, null]}, "conductivity_mass_in_electron_masses": {"300 K": [0.38, 0.39, 0.48, null], "600 K": [0.43, 0.44, 0.52, null], "900 K": [0.48, 0.49, 0.57, null]}, "seebeck_mass_in_electron_masses": {"300 K": [0.35, 0.36, 0.39, null], "600 K": [0.37, 0.37, 0.4, null], "900 K": [0.39, 0.39, 0.42, null]}, "highest_power_factor_over_relaxation_time_1e10_W_per_m_K2_s": {"300 K": 2.3, "600 K": 6.1, "900 K": 10}, "doping_at_that_power_factor_per_cm3": {"300 K": 2e+19, "600 K": 5e+19, "900 K": 1e+20}, "seebeck_coefficient_at_that_power_factor_microvolt_per_K": {"300 K": -138, "600 K": -140, "900 K": -147}, "gap_of_these_bands_eV": 1.12}, "structure": {"cell": {"a": 7.676, "b": 5.371, "c": 7.655, "beta": 96.28}, "sites": [["Lu", "4e", 0.1364, 0.2327, 0.3794], ["Bi", "4e", 0.338, 0.7309, 0.1768], ["O", "4e", 0.1036, 0.5154, 0.1702], ["O", "4e", 0.1672, 0.0179, 0.108], ["O", "4e", 0.3272, 0.5855, 0.9235], ["O", "4e", 0.4165, 0.0971, 0.8222]], "relaxed_in": "r²SCAN", "starting_structure": "a guess, made by putting other elements into another crystal's structure, and relaxing or resizing it with learned potentials"}, "ground_state": {"method": "r²SCAN", "program": "dft", "energy_above_hull_meV_per_atom": 0, "magnetic_order": "none"}, "notes_on_the_results": {"notes": ["The bands have a gap of 1.12 eV, against a gap of 1.16 eV without spin–orbit coupling.", "Within 0.3 eV of their bottom, the conduction bands have minima at Γ (one valley).", "The undoped values hang on the gap, and the coefficient above all on the assumption that electrons and holes have the same relaxation time. At 300 and 600 K the gap is too wide for the sums to give them.", "A null Seebeck coefficient at one doping is where the Fermi level would lie over 0.5 eV beyond the gap, which wasn't calculated."]}, "run_times": {"this_property": ["r²SCAN+SOC single point with band energies, 3 runs (24 atoms, 32 k-points): from 33 s (bands at 58 k-points) to 73 s (bands at 40 k-points) on 16 vCPUs, summing to 2.5 min.", "BoltzTraP2, band interpolation and Boltzmann transport (24 atoms, 31 bands, 108 irreducible k-points): 6 s on 4 vCPUs (Intel Xeon).", "BoltzTraP2, band interpolation and search for valleys (24 atoms, 31 bands, 108 irreducible k-points): 2 s on 4 vCPUs (Intel Xeon).", "Together these used 41 vCPU-minutes."]}}